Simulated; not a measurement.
{"formula": "BaCoTeO5", "space_group": "C2/c", "property": "infrared spectrum", "method": {"name": "r²SCAN+U (U = 2.3 eV on Co), from the harmonic vibrations at Γ and the Born charges, with those charges from Berry phases, and with the electronic permittivity in HSE06", "program": "dft", "known_error": "In our tests of r²SCAN on 200 measured infrared and Raman lines of 41 crystals, half of the frequencies were within 1.6% and nine in ten within 7%, soft ones worst, but no intensity was compared with a measurement; none of those tests was on a magnet."}, "notes": ["In our tests HSE06's electronic permittivity was 5% below the measured one in MnO, and 7 to 25% below PBEsol+U's in four oxides.", "By symmetry, the optical modes are 9Ag + 12Bg, seen in Raman spectra alone; and 11Au + 13Bu, seen in infrared spectra alone.", "Only a few kinds of bond are examined in naming a mode's motion, so it may also stretch others.", "The lines are at their harmonic, transverse frequencies, and a negative one is imaginary. Stability away from Γ wasn't calculated. Intensities are areas, averaged over directions and for a mole of the formula as it's written. A relative one has the largest as 100, and is null where symmetry forbids the line. Brackets give the direction of the field that is absorbed. Only the main shares of the kinetic energy are given.", "The values leave out spin–orbit coupling.", "The remaining notes are on the crystal's structure and ground state.", "In our tests on oxides, the gap in r²SCAN with a U missed measured ones by 0.5 eV on average, and was about as often too wide as too narrow.", "r²SCAN+U can choose the wrong magnetic order, or give one to a crystal that really has none."], "caution": "Some of these results are doubtful; see the notes after them.", "structure": {"cell": {"a": 6.959, "b": 9.649, "c": 7.454, "beta": 112.23}, "sites": [["Ba", "4e", 0, 0.3367, 0.25], ["Co", "4e", 0, 0.6924, 0.25], ["Te", "4a", 0, 0, 0], ["O", "4e", 0, 0.0605, 0.25], ["O", "8f", 0.0912, 0.1843, 0.5873], ["O", "8f", 0.2154, 0.4389, 0.9225]], "relaxed_in": "r²SCAN+U (U = 2.3 eV on Co)", "starting_structure": "a calculated one from the Alexandria database"}, "values": {"infrared_active_lines": 24, "strongest_line_cm-1": 430, "its_intensity_km_per_mol": 896, "total_intensity_km_per_mol": 5604, "highest_polar_longitudinal_frequency_cm-1": 772, "lines": [{"frequency_cm-1": -20, "symmetry": "Bg", "relative_intensity": null, "raman_active": true, "kinetic_energy": "O 51%, Ba 29%, Co 20%"}, {"frequency_cm-1": 56, "symmetry": "Bu (⊥ b)", "relative_intensity": 5, "raman_active": false, "kinetic_energy": "Ba 60%, Te 25%"}, {"frequency_cm-1": 57, "symmetry": "Bg", "relative_intensity": null, "raman_active": true, "kinetic_energy": "Ba 64%, O 34%"}, {"frequency_cm-1": 113, "symmetry": "Ag", "relative_intensity": null, "raman_active": true, "kinetic_energy": "Ba 80%"}, {"frequency_cm-1": 122, "symmetry": "Bu (⊥ b)", "relative_intensity": 0, "raman_active": false, "kinetic_energy": "Co 39%, Ba 38%"}, {"frequency_cm-1": 132, "symmetry": "Bg", "relative_intensity": null, "raman_active": true, "kinetic_energy": "Ba 76%, Co 18%"}, {"frequency_cm-1": 138, "symmetry": "Au (∥ b)", "relative_intensity": 0, "raman_active": false, "kinetic_energy": "Ba 41%, Te 29%, Co 22%"}, {"frequency_cm-1": 161, "symmetry": "Bu (⊥ b)", "relative_intensity": 0, "raman_active": false, "kinetic_energy": "Te 44%, Co 34%, O 16%"}, {"frequency_cm-1": 178, "symmetry": "Bg", "relative_intensity": null, "raman_active": true, "kinetic_energy": "Co 70%, Ba 18%"}, {"frequency_cm-1": 182, "symmetry": "Bu (⊥ b)", "relative_intensity": 20, "raman_active": false, "kinetic_energy": "Co 36%, O 29%, Te 26%"}, {"frequency_cm-1": 184, "symmetry": "Ag", "relative_intensity": null, "raman_active": true, "kinetic_energy": "Co 64%, O 22%"}, {"frequency_cm-1": 193, "symmetry": "Au (∥ b)", "relative_intensity": 6, "raman_active": false, "kinetic_energy": "Te 51%, O 28%, Ba 21%"}, {"frequency_cm-1": 210, "symmetry": "Bu (⊥ b)", "relative_intensity": 3, "raman_active": false, "kinetic_energy": "O 40%, Co 29%, Te 18%"}, {"frequency_cm-1": 218, "symmetry": "Bg", "relative_intensity": null, "raman_active": true, "kinetic_energy": "Co 66%, O 27%"}, {"frequency_cm-1": 221, "symmetry": "Au (∥ b)", "relative_intensity": 16, "raman_active": false, "kinetic_energy": "O 56%, Co 28%"}, {"frequency_cm-1": 232, "symmetry": "Bg", "relative_intensity": null, "raman_active": true, "kinetic_energy": "O 90%"}, {"frequency_cm-1": 238, "symmetry": "Ag", "relative_intensity": null, "raman_active": true, "kinetic_energy": "O 93%"}, {"frequency_cm-1": 242, "symmetry": "Au (∥ b)", "relative_intensity": 6, "raman_active": false, "kinetic_energy": "Te 57%, O 30%"}, {"frequency_cm-1": 276, "symmetry": "Bu (⊥ b)", "relative_intensity": 74, "raman_active": false, "kinetic_energy": "O 77%, Te 16%"}, {"frequency_cm-1": 277, "symmetry": "Bu (⊥ b)", "relative_intensity": 19, "raman_active": false, "kinetic_energy": "O 85%"}, {"frequency_cm-1": 304, "symmetry": "Ag", "relative_intensity": null, "raman_active": true, "kinetic_energy": "O 99%"}, {"frequency_cm-1": 335, "symmetry": "Ag", "relative_intensity": null, "raman_active": true, "kinetic_energy": "O 78%, Co 22%"}, {"frequency_cm-1": 335, "symmetry": "Au (∥ b)", "relative_intensity": 3, "raman_active": false, "kinetic_energy": "O 54%, Te 31%"}, {"frequency_cm-1": 340, "symmetry": "Bu (⊥ b)", "relative_intensity": 24, "raman_active": false, "kinetic_energy": "O 58%, Te 29%"}, {"frequency_cm-1": 360, "symmetry": "Bg", "relative_intensity": null, "raman_active": true, "kinetic_energy": "O 92%"}, {"frequency_cm-1": 365, "symmetry": "Au (∥ b)", "relative_intensity": 33, "raman_active": false, "kinetic_energy": "O 88%"}, {"frequency_cm-1": 370, "symmetry": "Bu (⊥ b)", "relative_intensity": 6, "raman_active": false, "kinetic_energy": "O 81%"}, {"frequency_cm-1": 382, "symmetry": "Bg", "relative_intensity": null, "raman_active": true, "kinetic_energy": "O 98%"}, {"frequency_cm-1": 416, "symmetry": "Au (∥ b)", "relative_intensity": 0, "raman_active": false, "kinetic_energy": "O 80%, Te 16%"}, {"frequency_cm-1": 430, "symmetry": "Bu (⊥ b)", "relative_intensity": 100, "raman_active": false, "kinetic_energy": "O 71%, Te 17%"}, {"frequency_cm-1": 439, "symmetry": "Ag", "relative_intensity": null, "raman_active": true, "kinetic_energy": "O 100%"}, {"frequency_cm-1": 452, "symmetry": "Au (∥ b)", "relative_intensity": 40, "raman_active": false, "kinetic_energy": "O 85%"}, {"frequency_cm-1": 465, "symmetry": "Au (∥ b)", "relative_intensity": 12, "raman_active": false, "kinetic_energy": "O 68%, Te 32%"}, {"frequency_cm-1": 466, "symmetry": "Bg", "relative_intensity": null, "raman_active": true, "kinetic_energy": "O 93%"}, {"frequency_cm-1": 504, "symmetry": "Ag", "relative_intensity": null, "raman_active": true, "kinetic_energy": "O 99%"}, {"frequency_cm-1": 559, "symmetry": "Bg", "relative_intensity": null, "raman_active": true, "kinetic_energy": "O 99%", "motion": "stretches Te–O and Co–O"}, {"frequency_cm-1": 567, "symmetry": "Ag", "relative_intensity": null, "raman_active": true, "kinetic_energy": "O 99%", "motion": "stretches Te–O and Co–O"}, {"frequency_cm-1": 594, "symmetry": "Bg", "relative_intensity": null, "raman_active": true, "kinetic_energy": "O 99%", "motion": "stretches Te–O"}, {"frequency_cm-1": 598, "symmetry": "Bu (⊥ b)", "relative_intensity": 81, "raman_active": false, "kinetic_energy": "O 92%", "motion": "stretches Te–O"}, {"frequency_cm-1": 610, "symmetry": "Au (∥ b)", "relative_intensity": 66, "raman_active": false, "kinetic_energy": "O 91%", "motion": "stretches Te–O"}, {"frequency_cm-1": 621, "symmetry": "Bu (⊥ b)", "relative_intensity": 52, "raman_active": false, "kinetic_energy": "O 89%", "motion": "stretches Te–O"}, {"frequency_cm-1": 690, "symmetry": "Au (∥ b)", "relative_intensity": 14, "raman_active": false, "kinetic_energy": "O 91%", "motion": "stretches Te–O and Co–O"}, {"frequency_cm-1": 693, "symmetry": "Ag", "relative_intensity": null, "raman_active": true, "kinetic_energy": "O 100%", "motion": "stretches Te–O and Co–O"}, {"frequency_cm-1": 703, "symmetry": "Bu (⊥ b)", "relative_intensity": 43, "raman_active": false, "kinetic_energy": "O 96%", "motion": "stretches Te–O"}, {"frequency_cm-1": 772, "symmetry": "Bg", "relative_intensity": null, "raman_active": true, "kinetic_energy": "O 99%", "motion": "stretches Te–O"}]}, "ground_state": {"method": "r²SCAN+U", "program": "dft", "energy_above_hull_meV_per_atom": 32, "magnetic_order": "antiferromagnetic"}, "notes_on_the_results": {"notes": ["The second strongest line, at 598 cm⁻¹, is 81% as strong as the strongest, so a small error could make them change places.", "The Born charges, as means over directions and each element's atoms, are 2.75 for Ba, 2.26 for Co, 5.44 for Te and −2.09 for O. A line's dipole needn't follow from the mean Born charges, since their principal values run from −3.80 to −1.20 for O.", "The lowest vibration at Γ, at 20i cm⁻¹, is too near zero to tell whether the crystal would distort."]}, "run_times": {"this_property": ["r²SCAN+U finite-difference Γ-point phonons with their ground state (32 atoms, 40 k-points, spin-polarised): 18 min on 16 vCPUs (AMD EPYC).", "r²SCAN+U single point with Berry-phase polarisation, 25 runs (32 atoms, 60 k-points, spin-polarised): 17 s to 1.7 min each on 16 vCPUs, summing to 25 min.", "HSE06 single point (32 atoms, 12 k-points, spin-polarised): 8.6 min on 16 vCPUs (AMD EPYC).", "HSE06 DFPT permittivity and Born charges with their ground state (32 atoms, 12 k-points, further k-points of its own for the field's response, spin-polarised): 6.9 min on 32 vCPUs (AMD EPYC).", "Together these used 17 vCPU-hours."]}}